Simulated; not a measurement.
{"formula": "Hf3Pt4", "space_group": "R-3", "property": "Bader charges", "method": {"name": "r²SCAN, with Bader's analysis of the density", "program": "our DFT code", "known_error": "In our tests on over 100 crystals, our DFT code's and VASP's mean charges of an element differed by 0.01 e in the median, and by about 0.3 e at most, in perchlorates, where our DFT code's match a calculation with all the electrons."}, "notes": ["Sites are numbered by element in the order of the structure's list, and are given only where an element's atoms differ by 0.05 e or more.", "A Bader charge is not an oxidation state: in a salt it's usually smaller, and in an alloy it also counts how the atoms share the space.", "Our own script averages the atoms' charges, and gives any maximum of the density on a bond between two like atoms of a non-metal or metalloid to those atoms.", "Electrons between the atoms, as in an electride, count as an atom's unless the density has a maximum there.", "The values leave out spin–orbit coupling."], "structure": {"cell": {"a": 12.465, "c": 5.544}, "sites": [["Hf", "18f", 0.0438, 0.2177, 0.2227], ["Pt", "3a", 0, 0, 0], ["Pt", "3b", 0, 0, 0.5], ["Pt", "18f", 0.0528, 0.2673, 0.7087]], "relaxed_in": "r²SCAN", "starting_structure": "a calculated one from the Materials Cloud three-dimensional crystals database, as copied in the data set Massive Atomic Diversity"}, "values": {"mean_charges_e": {"Hf": 1.91, "Pt": -1.43}, "charges_of_unlike_sites_e": {"Pt1": -1.36, "Pt2": -1.06, "Pt3": -1.51}, "mean_basin_volumes_Å3": {"Hf": 12.4, "Pt": 21.8}}, "ground_state": {"method": "r²SCAN", "program": "our DFT code", "energy_above_hull_meV_per_atom": 31, "magnetic_order": "none"}, "run_times": {"this_property": ["Our DFT code, r²SCAN single point with Bader charges (14 atoms, 432 k-points): 22 s on 16 vCPUs (AMD EPYC)."]}}